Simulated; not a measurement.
{"formula": "MgSnO3", "space_group": "R-3", "property": "elastic stiffness", "method": {"name": "r²SCAN, from the stresses under strains of about 1% with the atoms relaxed, at 0 K", "program": "dft", "known_error": "In our tests of r²SCAN on semiconductors and insulators without moments, the bulk modulus was typically 6% from the measured one (167 crystals), and the shear modulus 4%, mostly too high (57)."}, "notes": ["The constants are the independent ones, in Voigt's notation, with x along a and y in the plane of a and b.", "The first three moduli are a polycrystal's, as Hill's means of Reuss's and Voigt's bounds, and they give the sound speeds and the Debye temperature. The hydrostatic bulk modulus is a single crystal's, in the limit of zero pressure. The minimum conductivity is Cahill's estimate of what vibrations alone would carry in the same solid fully disordered, at high temperature, and isn't the crystal's.", "An elastically stable crystal can still have unstable vibrations.", "The values leave out spin–orbit coupling.", "The remaining notes are on the crystal's structure and ground state.", "The gap in r²SCAN is typically 20 to 30% too narrow, by our tests."], "values": {"bulk_modulus_GPa": 160, "shear_modulus_GPa": 84.6, "young_modulus_GPa": 216, "poisson_ratio": 0.28, "elastically_stable": true, "elastic_constants_GPa": {"C11": 307, "C12": 129, "C13": 84.8, "C33": 247, "C44": 76.4, "C14": 10.6, "C15": -5.8}, "density_g_per_cm3": 5.62, "hydrostatic_bulk_modulus_GPa": 158, "bulk_modulus_bounds_GPa": [158, 162], "shear_modulus_bounds_GPa": [83.2, 85.9], "universal_anisotropy_index": 0.19, "bulk_over_shear_modulus": 1.89, "young_moduli_along_x_y_z_GPa": [239, 239, 214], "linear_compressibilities_along_x_y_z_per_TPa": [1.74, 1.74, 2.86], "longitudinal_sound_speed_km_per_s": 6.97, "transverse_sound_speed_km_per_s": 3.88, "mean_sound_speed_km_per_s": 4.32, "debye_temperature_K": 573, "minimum_lattice_thermal_conductivity_W_per_m_K": 1.6}, "structure": {"cell": {"a": 5.265, "c": 14.102}, "sites": [["Mg", "6c", 0, 0, 0.1435], ["Sn", "6c", 0, 0, 0.3523], ["O", "18f", 0.0056, 0.3031, 0.2512]], "relaxed_in": "r²SCAN", "starting_structure": "a calculated one from the Materials Project"}, "ground_state": {"method": "r²SCAN", "program": "dft", "energy_above_hull_meV_per_atom": 9, "magnetic_order": "none"}, "run_times": {"this_property": ["r²SCAN relaxation in a fixed cell for the elastic constants, 4 runs (10 atoms, 196 k-points, 4 steps): 17 to 46 s each on 4 vCPUs, summing to 1.8 min."]}}